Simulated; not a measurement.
{"material": "amorphous GeO₂", "defect": "B in place of Ge", "method": "These results are calculated by density functional theory, in the hybrid HSE06 unless a key names another functional. The film is modelled by 6 periodic cells, with no surface, which were chosen from 11 for a low energy and a wide gap. First the learned potential PET-MAD-S 1.6 quenched them from the melt at about 60 K/ps, with springs to keep hot anions from pairing. r²SCAN then aged each by keeping whichever of over 100 local disturbances lowered it, and r²SCAN+rVV10 relaxed it to zero stress. Plain r²SCAN then relaxed its atoms once more. Each site is a random Ge atom of a cell. The film only relaxes about the defect, and isn't melted or annealed with it, so an impurity that was there during growth may be bonded otherwise. Our plane-wave PAW DFT code relaxed each charge at fixed volume and spin, first in r²SCAN (500 eV) from distorted starts and from the neighbouring charges' structures, and then in HSE06 (450 eV) from the best of those, at the k-point (¼, ¼, ¼), with Γ too for the band edges. Spin–orbit coupling and zero-point motion are left out. Charged cells have Kumagai and Oba's correction, and vertical levels that of Gake et al., both in our own code, with the film's dielectric constants from perturbation theory in r²SCAN, at Γ in one to three of its cells.", "known_error": "In our tests, mostly on vacancies, H and main-group guests in oxides and nitrides, a site's thermodynamic level in HSE06 moved by 0.05 eV in VASP at the same structures (root mean square), by 0.2 in a cell four times as large, and by 0.2 with 60% more starts, which moved a mean of six sites by 0.1. Most hardly moved, and a few by 1 eV or more. Those starts moved HSE06's vertical levels by 0.4 eV, and formation energies in both HSE06 and r²SCAN by 0.2, apart from two sites in Si₃N₄. Where we compared them, HSE06's gaps of such cells lay from about 1.5 eV under measured ones (SiO₂ and AlN) to about 1 over (Nb₂O₅), so whether a level near an edge is in a real film's gap isn't settled.", "check_against_measurements": "In HSE06, eleven vertical levels in amorphous oxides were 0.9 eV from measured absorption, photoemission and detrapping energies (root mean square), which misses our bar of 0.6, though an absorption also has the attraction that these leave out. The error in a change was 1.2 eV, against 2.1 for predicting none. HSE06's thermodynamic levels in two silicate glasses failed against redox potentials in melts: under 80% of pairs were in order, and changes were worse than predicting none. A melt compensates each charge and these cells don't, and the errors follow the defect's charge, by about 1 eV for each unit.", "definitions": "A level is the Fermi level at which two relaxed charges are equal in energy, whatever barrier lies between them. A vertical level keeps the atoms of its first charge, and has no attraction between electron and hole. Each method's edges are its own highest filled and lowest empty levels of the same cell with nothing added. They can be tail states, and they and the film's own traps can lie on the miscoordinated atoms that a fast quench leaves. U is the level at which a charge gains an electron less that at which it loses one. It is given only at sites where every carrier is on or beside the defect, and the spin on the B changes in both steps with no bond between anions made or broken, so its mean needn't be the difference of the mean levels. A carrier counts as spread if under about half of it lies in a sphere of 15 atoms' volume. So small a cell can't hold a shallow, hydrogen-like state. A state with no unpaired electron is spin-restricted. Each method has its own state of each charge, which is the lowest that it found, except that one with a spread carrier has to be 0.7 eV lower to count, and one with a carrier trapped elsewhere 0.5 eV. Charges that weren't tried can be lower, as the film itself can trap further carriers. A bond is any contact within 0.45 Å of the covalent radii's sum that no third atom bridges at over 80°. Formation energies have the Fermi level at the method's own valence edge, and exchange atoms with α-rhombohedral B and Ge. They leave out what the glass itself gained, where undoing the defect shows a gain. If the B held all the change, its formal valence would be the charge plus 4. An atom's spin or share is that in its Voronoi cell.", "charges_tried": ["0", "−1"], "site": "3 of 6", "place_angstrom": [2.96, 2.74, 10.77], "bonds_of_the_Ge_that_was_there_in_r2scan": "O at 1.74, O at 1.74, O at 1.75, O at 1.77 Å", "the_host_cells_atoms_by_number_of_bonds_in_r2scan": {"Ge": {"4": 36}, "O": {"2": 72}}, "structure_before_relaxing_made_from_the_r2scan_host": {"lattice_angstrom": [[11.871, 0.337, -0.143], [0.337, 11.503, -0.163], [-0.143, -0.163, 11.832]], "positions_angstrom": {"Ge1": [6.49, 5.72, 2.57], "Ge2": [10.63, 5.95, 10.09], "Ge3": [8.64, 4.11, 6.23], "Ge4": [8.66, 0.97, 2.35], "Ge5": [1.53, 6.76, 9.7], "Ge6": [4.38, 7.47, 6.93], "Ge7": [0.75, 2.35, 8.6], "Ge8": [7.07, 1.89, 9.2], "Ge9": [2.0, 2.02, 1.75], "Ge10": [11.28, 3.76, 1.53], "Ge11": [10.43, 9.79, 6.23], "Ge12": [10.94, 9.11, 3.03], "Ge13": [4.74, 0.14, 9.96], "Ge14": [5.95, 2.52, 6.36], "Ge15": [10.2, 1.43, 7.1], "Ge16": [7.87, 9.61, 2.32], "Ge17": [10.35, 2.69, 4.35], "Ge18": [2.46, -0.08, 8.07], "Ge19": [8.98, 5.79, 0.71], "Ge20": [9.36, 3.16, 10.89], "Ge21": [9.09, 7.11, 7.65], "Ge22": [11.99, 11.28, 1.02], "Ge23": [6.32, 7.17, 9.45], "Ge24": [1.17, 9.81, 10.39], "Ge25": [5.7, 9.36, 11.66], "Ge26": [5.48, 4.32, 10.56], "Ge27": [6.53, 2.87, 1.51], "Ge28": [1.08, 4.96, 7.02], "Ge29": [4.41, 2.28, 3.77], "Ge30": [5.75, 7.99, 4.33], "Ge31": [1.73, 9.08, 6.42], "Ge32": [0.99, 6.77, 4.46], "Ge33": [3.48, 6.62, 2.73], "Ge34": [3.84, 4.47, 5.81], "Ge35": [3.2, 8.12, 0.17], "O36": [11.49, 7.48, 3.33], "O37": [11.06, 1.67, 5.58], "O38": [2.1, 1.61, 7.77], "O39": [6.76, 9.13, 3.55], "O40": [5.52, 8.43, 6.01], "O41": [2.46, 7.19, 1.43], "O42": [9.08, 2.77, 7.31], "O43": [4.82, 8.44, 0.72], "O44": [2.28, 10.72, 6.39], "O45": [10.09, 0.27, 1.73], "O46": [4.38, 3.99, 4.21], "O47": [9.88, 4.24, 5.01], "O48": [7.93, 7.46, 8.9], "O49": [0.08, 3.75, 7.76], "O50": [7.67, 6.58, 1.54], "O51": [3.05, 7.05, 10.5], "O52": [8.33, 4.36, -0.11], "O53": [6.54, 6.42, 4.16], "O54": [0.44, 5.8, 10.69], "O55": [4.79, 3.66, 7.03], "O56": [0.74, 8.33, 9.57], "O57": [7.11, 3.57, 5.57], "O58": [8.68, 1.9, 9.9], "O59": [10.59, 2.71, 0.29], "O60": [4.82, 10.84, 11.33], "O61": [4.43, 10.92, 8.32], "O62": [7.86, 1.84, 1.06], "O63": [2.23, 5.81, 3.68], "O64": [4.19, 7.98, 3.56], "O65": [1.06, 0.57, 1.58], "O66": [0.29, 6.03, 5.89], "O67": [5.19, 6.67, 8.23], "O68": [9.32, 8.48, 6.59], "O69": [6.66, 1.46, 7.54], "O70": [6.44, 0.49, 10.02], "O71": [2.78, 1.84, 3.31], "O72": [0.3, 9.51, 2.17], "O73": [10.33, 5.21, 1.71], "O74": [7.35, 9.62, 0.65], "O75": [1.84, 11.0, 9.33], "O76": [2.95, 8.32, 7.47], "O77": [11.46, 2.91, 3.05], "O78": [10.56, 6.72, 8.52], "O79": [6.13, 5.95, 10.69], "O80": [3.72, 4.3, 10.41], "O81": [9.85, 11.31, 6.92], "O82": [3.98, 1.7, 9.82], "O83": [1.92, 5.91, 8.23], "O84": [11.67, 10.81, 11.13], "O85": [1.7, 8.34, 4.85], "O86": [10.59, 10.02, 4.5], "O87": [3.21, 2.17, 0.51], "O88": [3.9, 6.21, 5.83], "O89": [6.46, 3.53, 9.34], "O90": [1.13, 3.53, 1.41], "O91": [9.57, 6.65, 11.31], "O92": [7.99, 11.25, 2.85], "O93": [11.98, 9.39, 6.93], "O94": [5.69, 3.48, 0.15], "O95": [11.3, 1.53, 8.46], "O96": [8.88, 1.99, 3.73], "O97": [5.07, 1.51, 5.2], "O98": [4.82, 5.72, 2.0], "O99": [5.89, 8.75, 10.04], "O100": [9.41, 8.8, 2.23], "O101": [2.19, 4.01, 6.08], "O102": [1.3, 2.78, 10.2], "O103": [5.44, 1.89, 2.43], "O104": [2.25, 9.48, 11.74], "O105": [10.28, 4.25, 9.87], "O106": [7.13, 4.12, 2.59], "O107": [8.41, 5.7, 6.88], "B108": [2.96, 2.74, 10.77]}}, "gap_in_hse06_ev": 5.15, "gap_in_r2scan_ev": 3.84, "levels": [{"charges": "0/−1", "above_valence_edge_in_hse06_ev": 2.68, "below_conduction_edge_in_hse06_ev": 2.47, "above_valence_edge_in_r2scan_ev": 1.75, "notes_on_hse06": ["Here a carrier lies mainly on the film's atoms beyond the defect's first neighbours at charge 0, in a trap that the film has anyway or that the defect made."]}], "vertical_levels": [{"from_charge": "−1", "to_charge": "0", "above_valence_edge_in_hse06_ev": 0.73, "below_conduction_edge_in_hse06_ev": 4.41}], "states_in_hse06": [{"charge": "0", "unpaired_electrons": 1, "carriers": "some trapped elsewhere in the film", "lowest_of_the_charges_tried_at_fermi_levels": "below 2.68 eV", "formation_energy_in_r2scan_ev": 0.11, "bonds_of_the_added_B": "O at 1.36, O at 1.37, O at 1.38 Å", "atoms_with_most_spin": [{"atom": "O80", "spin": 0.95, "from_the_added_atom_angstrom": 3.4, "bonds": "Ge at 1.77 Å"}], "other_minima": [{"uncorrected_energy_over_this_in_hse06_ev": 0.68, "unpaired_electrons": 1, "carriers": "on or beside the defect"}], "unpaired_electrons_tried_in_either_method": [1], "starts": {"HSE06": 3, "r²SCAN": 10}, "largest_force_ev_per_angstrom": 0.02, "relaxed_positions_of_atoms_that_moved_over_0.15_angstrom": {"Ge4": [8.62, 1.05, 2.17], "Ge8": [7.17, 1.93, 9.09], "Ge9": [1.79, 1.82, 1.76], "Ge13": [4.64, 0.35, 10.06], "Ge14": [5.98, 2.36, 6.24], "Ge16": [7.81, 9.8, 2.44], "Ge22": [11.77, 11.24, 0.98], "Ge23": [6.47, 7.32, 9.43], "Ge26": [5.7, 4.43, 10.36], "Ge27": [6.4, 2.97, 1.34], "O39": [6.6, 9.36, 3.58], "O44": [2.46, 10.69, 6.33], "O45": [9.75, 0.06, 1.34], "O48": [7.99, 7.71, 8.72], "O49": [0.2, 3.76, 7.98], "O53": [6.63, 6.56, 4.06], "O55": [4.78, 3.43, 6.96], "O59": [10.48, 2.68, 0.48], "O61": [4.52, 11.15, 8.35], "O62": [7.67, 1.86, 0.94], "O65": [0.57, 0.6, 2.02], "O67": [5.24, 6.78, 8.32], "O68": [9.5, 8.39, 6.48], "O70": [6.28, 0.86, 10.11], "O71": [2.74, 1.7, 3.22], "O72": [0.08, 9.42, 2.05], "O73": [10.38, 5.31, 1.52], "O74": [7.32, 9.82, 0.77], "O75": [1.91, 10.91, 9.23], "O77": [11.6, 3.35, 3.21], "O78": [10.56, 6.57, 8.46], "O79": [6.41, 6.02, 10.59], "O80": [4.04, 4.55, 9.74], "O82": [3.55, 1.73, 10.1], "O84": [11.78, 10.93, 11.08], "O87": [2.68, 1.49, 0.31], "O88": [4.07, 6.09, 5.89], "O89": [6.72, 3.61, 9.19], "O91": [9.47, 6.61, 11.15], "O92": [8.03, 11.44, 2.96], "O93": [12.08, 9.51, 6.96], "O94": [5.6, 3.68, -0.02], "O96": [9.09, 2.22, 3.34], "O97": [5.17, 1.43, 4.99], "O99": [6.07, 8.86, 10.09], "O100": [9.24, 8.8, 2.47], "O102": [1.27, 2.36, 10.36], "O103": [5.21, 2.02, 2.17], "O105": [10.36, 4.14, 10.01], "O106": [7.0, 4.13, 2.5], "B108": [2.43, 1.83, 10.88]}}, {"charge": "−1", "unpaired_electrons": 0, "lowest_of_the_charges_tried_at_fermi_levels": "above 2.68 eV", "formation_energy_in_r2scan_ev": 1.87, "correction_included_in_hse06_ev": 0.4, "bonds_of_the_added_B": "O at 1.46, O at 1.47, O at 1.48, O at 1.50 Å", "other_minima": [{"uncorrected_energy_over_this_in_hse06_ev": 0.35, "unpaired_electrons": 0}], "unpaired_electrons_tried_in_either_method": [0], "starts": {"HSE06": 2, "r²SCAN": 7}, "largest_force_ev_per_angstrom": 0.049, "relaxed_positions_of_atoms_that_moved_over_0.15_angstrom": {"Ge7": [0.84, 2.37, 8.78], "Ge9": [2.06, 2.05, 1.53], "Ge13": [4.59, 0.27, 10.08], "Ge23": [6.22, 7.02, 9.49], "Ge26": [5.2, 4.19, 10.56], "O48": [7.88, 7.13, 9.0], "O49": [0.18, 3.77, 7.9], "O62": [7.97, 1.93, 1.14], "O65": [1.05, 0.62, 1.4], "O68": [9.25, 8.59, 6.8], "O70": [6.3, 0.6, 10.04], "O71": [2.83, 1.78, 3.11], "O72": [0.31, 9.62, 2.32], "O75": [1.68, 10.9, 9.23], "O77": [11.35, 2.72, 2.99], "O79": [5.84, 5.83, 10.7], "O80": [3.49, 3.99, 10.5], "O82": [3.69, 1.71, 9.91], "O84": [11.67, 10.63, 11.19], "O87": [3.19, 2.3, 0.29], "O89": [6.26, 3.54, 9.31], "O95": [11.29, 1.66, 8.6], "O96": [8.91, 1.78, 3.89], "O102": [1.49, 2.66, 10.34], "O107": [8.54, 5.78, 6.71]}}]}